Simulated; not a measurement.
{"series": "Na on Al's site in different crystals", "what_changes": "the host, in order of its band gap", "about": "These values are gathered from the members' own records, and the series may have further members that aren't given here. A pair of members is compared in the methods that have both. The methods disagree on it if two put it in opposite orders, each by more than any stated margin, and it's otherwise too close to tell if one is within that margin. Signs are counted likewise. A percentage is null where the mean size is within the margin. Agreement between methods doesn't show that they're right.", "quantities": [{"quantity": "the donor level, at which it stops being positive, in eV below the conduction-band bottom", "methods_and_checks": ["Each member is one guest atom in a supercell at one k-point, corrected for the cell's size, and usually by a larger cell in r²SCAN, which in narrow gaps has four. With VASP its structures were searched for in PBEsol and relaxed in r²SCAN, with rVV10 where that is named. The hybrids HSE06 and DD-RSH-CAM, in our DFT code, start mainly from those and from each other's, and r²SCAN's levels are set against HSE06's band edges, so the three aren't independent. Spin–orbit coupling is left out. Where an element has several sites, members may be on different ones. A value that isn't settled is left out, and the members' own records have further doubts. On 104 measured levels r²SCAN was 14% of the gap off on average, which passed our mark. It missed on 3d metals on a site and in Ge. On 105 measured levels HSE06 was 13% of the gap off on average, which passed our mark. It missed on 3d metals on a site, on interstitials and in Ge. On 98 measured levels DD-RSH-CAM was 16% of the gap off on average, which passed our mark. It missed on 3d metals on a site, on interstitials, in Ge, on single acceptors, on interstitial hydrogen and on 3d metals. The tests of the method as it's run here weren't blind: the calculation, and our rules for which values count, were refined after results on those cases had been seen, though nothing was fitted to them. In earlier blind tests against measurement, all three passed our mark on hydrogen and missed it on single donors, and r²SCAN passed it on 3d metals and missed it on single acceptors. A level in the gap is never negative, so the tally of signs says nothing here."], "members": [{"member": "In3AlAs4 (P-43m)", "note": "None is counted, though there may be one, in each method."}, {"member": "GaAlSb2 (P-4m2)", "note": "None is counted, though there may be one, in each method."}, {"member": "Al2SbAs (P-4m2)", "note": "None is counted, though there may be one, in each method."}, {"member": "Ga7AlAs8 (F-43m)", "note": "None is counted, though there may be one, in each method."}, {"member": "Al4Sb3As (P-43m)", "note": "None is counted, though there may be one, in each method. It has no larger supercell."}, {"member": "Ga3AlAs4 (P-43m)", "note": "None was found in each method."}, {"member": "Al8SbAs7 (F-43m)", "note": "None is counted, though there may be one, in each method."}, {"member": "AlSb (F-43m)", "note": "None is counted, though there may be one, in each method."}, {"member": "GaAlAs2 (P-4m2)", "note": "None is counted, though there may be one, in r²SCAN and HSE06. It isn't settled in DD-RSH-CAM."}, {"member": "AlAs (F-43m)", "note": "It isn't settled in r²SCAN.", "HSE06": 1.73, "DD-RSH-CAM": 1.76}, {"member": "InAl3As4 (P-43m)", "note": "None was found in r²SCAN and HSE06. None is counted, though there may be one, in DD-RSH-CAM."}, {"member": "Ga3AlP4 (P-43m)", "note": "It isn't settled in HSE06 and DD-RSH-CAM. It has no larger supercell.", "r²SCAN": 2.17}, {"member": "InAlP2 (P-4m2)", "note": "It is (+2/0) in HSE06 and DD-RSH-CAM. It isn't settled in r²SCAN.", "HSE06": 2.1, "DD-RSH-CAM": 2.08}, {"member": "AlP (F-43m)", "note": "It isn't settled in r²SCAN. It was also given starting structures that our other runs suggested, which other members may have lacked.", "HSE06": 1.93, "DD-RSH-CAM": 2.01}, {"member": "GaAl3P4 (P-43m)", "r²SCAN": 1.83, "HSE06": 1.94, "DD-RSH-CAM": 1.98}, {"member": "InAl3P4 (P-43m)", "r²SCAN": 2.14, "HSE06": 2.26, "DD-RSH-CAM": 2.31}, {"member": "YAl3N4 (Cm)", "note": "None is counted, though there may be one, in r²SCAN. It isn't settled in HSE06 and DD-RSH-CAM."}, {"member": "InAl7N8 (Cm)", "note": "None is counted, though there may be one, in r²SCAN. In HSE06 and DD-RSH-CAM a state came from a start with a further trapped hole, which r²SCAN wasn't given.", "HSE06": 4.03, "DD-RSH-CAM": 4.08}, {"member": "Al7BN8 (Cm)", "note": "It is (+1/−1) in DD-RSH-CAM. It isn't settled in r²SCAN and HSE06.", "DD-RSH-CAM": 3.63}, {"member": "LaAlO3 (R-3c)", "note": "None is counted, though there may be one, in each method."}, {"member": "GaAl7N8 (Cm)", "note": "None is counted, though there may be one, in r²SCAN. In HSE06 and DD-RSH-CAM a state came from a start with a further trapped hole, which r²SCAN wasn't given.", "HSE06": 4.41, "DD-RSH-CAM": 4.5}, {"member": "ScAl7N8 (Cm)", "note": "It isn't settled in r²SCAN. In HSE06 and DD-RSH-CAM a state came from a start with a further trapped hole, which r²SCAN wasn't given.", "HSE06": 4.57, "DD-RSH-CAM": 4.55}, {"member": "AlN (P6_3mc)", "note": "None is counted, though there may be one, in r²SCAN. In HSE06 and DD-RSH-CAM a state came from a start with a further trapped hole, which r²SCAN wasn't given.", "HSE06": 4.7, "DD-RSH-CAM": 4.82}, {"member": "Y3Al5O12 (Ia-3d)", "note": "None is counted, though there may be one, in each method."}, {"member": "MgAl2O4 (Fd-3m)", "note": "None is counted, though there may be one, in r²SCAN. In HSE06 and DD-RSH-CAM a state came from a start with a further trapped hole, which r²SCAN wasn't given.", "HSE06": 6.73, "DD-RSH-CAM": 7.21}, {"member": "Al2O3 (R-3c)", "note": "None is counted, though there may be one, in each method. In HSE06 and DD-RSH-CAM a state came from a start with a further trapped hole, which r²SCAN wasn't given."}], "agreement": {"margin": 0.05, "all methods": {"on_each_member's_sign": {"agree": 10, "disagree": 0}, "on_each_pair's_order": {"agree": 43, "disagree": 0, "too_close_to_tell": 2}}, "HSE06 against DD-RSH-CAM": {"on_each_member's_sign": {"agree": 10, "disagree": 0}, "on_each_pair's_order": {"agree": 43, "disagree": 0, "too_close_to_tell": 2}, "mean_difference": -0.09, "mean_absolute_difference_as_percent_of_the_mean_size": 2.8, "mean_absolute_difference_in_changes_between_members_as_percent_of_their_mean_size": 6.5}, "r²SCAN against DD-RSH-CAM": {"on_each_member's_sign": {"agree": 2, "disagree": 0}, "on_each_pair's_order": {"agree": 1, "disagree": 0}, "mean_difference": -0.16, "mean_absolute_difference_as_percent_of_the_mean_size": 7.5, "mean_absolute_difference_in_changes_between_members_as_percent_of_their_mean_size": 6.1}}}, {"quantity": "the acceptor level, at which it turns negative, in eV above the valence-band top", "methods_and_checks": ["Each member is one guest atom in a supercell at one k-point, corrected for the cell's size, and usually by a larger cell in r²SCAN, which in narrow gaps has four. With VASP its structures were searched for in PBEsol and relaxed in r²SCAN, with rVV10 where that is named. The hybrids HSE06 and DD-RSH-CAM, in our DFT code, start mainly from those and from each other's, and r²SCAN's levels are set against HSE06's band edges, so the three aren't independent. Spin–orbit coupling is left out. Where an element has several sites, members may be on different ones. A value that isn't settled is left out, and the members' own records have further doubts. On 104 measured levels r²SCAN was 14% of the gap off on average, which passed our mark. It missed on 3d metals on a site and in Ge. On 105 measured levels HSE06 was 13% of the gap off on average, which passed our mark. It missed on 3d metals on a site, on interstitials and in Ge. On 98 measured levels DD-RSH-CAM was 16% of the gap off on average, which passed our mark. It missed on 3d metals on a site, on interstitials, in Ge, on single acceptors, on interstitial hydrogen and on 3d metals. The tests of the method as it's run here weren't blind: the calculation, and our rules for which values count, were refined after results on those cases had been seen, though nothing was fitted to them. In earlier blind tests against measurement, all three passed our mark on hydrogen and missed it on single donors, and r²SCAN passed it on 3d metals and missed it on single acceptors. A level in the gap is never negative, so the tally of signs says nothing here."], "members": [{"member": "In3AlAs4 (P-43m)", "note": "A spread carrier makes it less sure in HSE06 and DD-RSH-CAM. It isn't settled in r²SCAN+rVV10.", "HSE06": 0.36, "DD-RSH-CAM": 0.39}, {"member": "GaAlSb2 (P-4m2)", "note": "It is probably shallower than is given in r²SCAN+rVV10. A spread carrier makes it less sure in HSE06 and DD-RSH-CAM.", "r²SCAN+rVV10": 0.08, "HSE06": 0.15, "DD-RSH-CAM": 0.23}, {"member": "Al2SbAs (P-4m2)", "note": "A spread carrier makes it less sure in HSE06 and DD-RSH-CAM. None is counted, though there may be one, in r²SCAN+rVV10.", "HSE06": 0.28, "DD-RSH-CAM": 0.34}, {"member": "Ga7AlAs8 (F-43m)", "note": "A spread carrier makes it less sure in HSE06 and DD-RSH-CAM.", "r²SCAN": 0.29, "HSE06": 0.4, "DD-RSH-CAM": 0.46}, {"member": "Al4Sb3As (P-43m)", "note": "It has no larger supercell.", "r²SCAN+rVV10": 0.37, "HSE06": 0.28, "DD-RSH-CAM": 0.32}, {"member": "Ga3AlAs4 (P-43m)", "note": "It isn't settled in r²SCAN.", "HSE06": 0.3, "DD-RSH-CAM": 0.36}, {"member": "AlSb (F-43m)", "note": "It isn't settled in r²SCAN+rVV10.", "HSE06": 0.35, "DD-RSH-CAM": 0.44}, {"member": "GaAlAs2 (P-4m2)", "note": "A spread carrier makes it less sure in HSE06. It isn't settled in r²SCAN.", "HSE06": 0.42, "DD-RSH-CAM": 0.46}, {"member": "AlAs (F-43m)", "note": "It isn't settled in r²SCAN.", "HSE06": 0.65, "DD-RSH-CAM": 0.74}, {"member": "InAl3As4 (P-43m)", "note": "It isn't settled in r²SCAN.", "HSE06": 0.52, "DD-RSH-CAM": 0.6}, {"member": "Ga3AlP4 (P-43m)", "note": "It isn't settled in r²SCAN. It has no larger supercell.", "HSE06": 0.49, "DD-RSH-CAM": 0.57}, {"member": "InAlP2 (P-4m2)", "note": "It isn't settled in r²SCAN.", "HSE06": 0.29, "DD-RSH-CAM": 0.38}, {"member": "AlP (F-43m)", "note": "It isn't settled in r²SCAN. It was also given starting structures that our other runs suggested, which other members may have lacked.", "HSE06": 0.92, "DD-RSH-CAM": 1.06}, {"member": "GaAl3P4 (P-43m)", "note": "It isn't settled in r²SCAN.", "HSE06": 0.58, "DD-RSH-CAM": 0.69}, {"member": "InAl3P4 (P-43m)", "note": "It isn't settled in r²SCAN.", "HSE06": 0.66, "DD-RSH-CAM": 0.78}, {"member": "YAl3N4 (Cm)", "note": "It is (0/−2) in HSE06.", "r²SCAN": 1.25, "HSE06": 1.32, "DD-RSH-CAM": 1.54}, {"member": "InAl7N8 (Cm)", "note": "It isn't settled in r²SCAN. In HSE06 and DD-RSH-CAM a state came from a start with a further trapped hole, which r²SCAN wasn't given.", "HSE06": 1.1, "DD-RSH-CAM": 1.72}, {"member": "Al7BN8 (Cm)", "note": "It is (+1/−1) in DD-RSH-CAM. It isn't settled in r²SCAN and HSE06.", "DD-RSH-CAM": 2.27}, {"member": "LaAlO3 (R-3c)", "note": "It isn't settled in r²SCAN.", "HSE06": 0.65, "DD-RSH-CAM": 1.42}, {"member": "GaAl7N8 (Cm)", "note": "It isn't settled in r²SCAN. In HSE06 and DD-RSH-CAM a state came from a start with a further trapped hole, which r²SCAN wasn't given.", "HSE06": 1.29, "DD-RSH-CAM": 1.94}, {"member": "ScAl7N8 (Cm)", "note": "It isn't settled in r²SCAN. In HSE06 and DD-RSH-CAM a state came from a start with a further trapped hole, which r²SCAN wasn't given.", "HSE06": 1.27, "DD-RSH-CAM": 1.83}, {"member": "AlN (P6_3mc)", "note": "It isn't settled in r²SCAN. In HSE06 and DD-RSH-CAM a state came from a start with a further trapped hole, which r²SCAN wasn't given.", "HSE06": 1.35, "DD-RSH-CAM": 2.05}, {"member": "Y3Al5O12 (Ia-3d)", "note": "It is (0/−2) in HSE06. It isn't settled in r²SCAN.", "HSE06": 1.3, "DD-RSH-CAM": 2.49}, {"member": "MgAl2O4 (Fd-3m)", "note": "It isn't settled in r²SCAN. In HSE06 and DD-RSH-CAM a state came from a start with a further trapped hole, which r²SCAN wasn't given.", "HSE06": 1.3, "DD-RSH-CAM": 3.02}, {"member": "Al2O3 (R-3c)", "note": "It isn't settled in r²SCAN. In HSE06 and DD-RSH-CAM a state came from a start with a further trapped hole, which r²SCAN wasn't given.", "HSE06": 1.21, "DD-RSH-CAM": 2.56}], "agreement": {"margin": 0.05, "all methods": {"on_each_member's_sign": {"agree": 24, "disagree": 0}, "on_each_pair's_order": {"agree": 236, "disagree": 7, "too_close_to_tell": 33}}, "HSE06 against DD-RSH-CAM": {"on_each_member's_sign": {"agree": 24, "disagree": 0}, "on_each_pair's_order": {"agree": 236, "disagree": 7, "too_close_to_tell": 33}, "mean_difference": -0.373, "mean_absolute_difference_as_percent_of_the_mean_size": 33.9, "mean_absolute_difference_in_changes_between_members_as_percent_of_their_mean_size": 50.4}, "r²SCAN+rVV10 against DD-RSH-CAM": {"on_each_member's_sign": {"agree": 2, "disagree": 0}, "on_each_pair's_order": {"agree": 1, "disagree": 0}, "mean_difference": -0.05, "mean_absolute_difference_as_percent_of_the_mean_size": 36.4, "mean_absolute_difference_in_changes_between_members_as_percent_of_their_mean_size": 222.2}, "r²SCAN against DD-RSH-CAM": {"on_each_member's_sign": {"agree": 2, "disagree": 0}, "on_each_pair's_order": {"agree": 1, "disagree": 0}, "mean_difference": -0.23, "mean_absolute_difference_as_percent_of_the_mean_size": 23.0, "mean_absolute_difference_in_changes_between_members_as_percent_of_their_mean_size": 11.1}}}, {"quantity": "formation energy from the elements at 0 K, with the Fermi level in mid-gap, in eV", "methods_and_checks": ["The guest comes from its element at 0 K, and any atom that it replaces returns to its own, so no compound limits their chemical potentials. The Fermi level is in the middle of HSE06's gap, and each method has its own lowest charge there. The elements have r²SCAN's structures and magnetic orders in each method, but for weak moments and moves worth under 0.05 eV, and any change that r²SCAN found in a larger supercell is added in each. Unless it's noted otherwise, the r²SCAN and rev-vdW-DF2 values are VASP's, shifted by our DFT code's difference from it on single points in r²SCAN. The HSE06 value comes from the same code and supercells as its levels, with no dispersion forces. The rev-vdW-DF2 value comes from single points in VASP on r²SCAN's structures and spins, at each charge within 0.5 eV of the lowest in r²SCAN. HSE06's and rev-vdW-DF2's formation energies haven't been checked against measurements."], "members": [{"member": "In3AlAs4 (P-43m)", "note": "The charge in mid-gap is −1 in r²SCAN+rVV10, −2 in HSE06.", "r²SCAN+rVV10": 2.32, "HSE06": 2.68}, {"member": "GaAlSb2 (P-4m2)", "r²SCAN+rVV10": 1.8, "HSE06": 1.96, "rev-vdW-DF2": 1.83}, {"member": "Al2SbAs (P-4m2)", "r²SCAN+rVV10": 1.82, "HSE06": 2.04}, {"member": "Ga7AlAs8 (F-43m)", "r²SCAN": 2.5, "HSE06": 2.81, "rev-vdW-DF2": 2.53}, {"member": "Al4Sb3As (P-43m)", "note": "The charge in mid-gap is −1 in r²SCAN+rVV10, −2 in HSE06, −1 in rev-vdW-DF2. It has no larger supercell.", "r²SCAN+rVV10": 1.75, "HSE06": 1.9, "rev-vdW-DF2": 1.81}, {"member": "Ga3AlAs4 (P-43m)", "r²SCAN": 2.38, "HSE06": 2.68, "rev-vdW-DF2": 2.43}, {"member": "Al8SbAs7 (F-43m)", "note": "The charge in mid-gap is −1 in r²SCAN, −2 in HSE06.", "r²SCAN": 2.26, "HSE06": 2.42}, {"member": "AlSb (F-43m)", "note": "The charge in mid-gap is −1 in r²SCAN+rVV10, −2 in HSE06, −1 in rev-vdW-DF2.", "r²SCAN+rVV10": 1.55, "HSE06": 1.63, "rev-vdW-DF2": 1.51}, {"member": "GaAlAs2 (P-4m2)", "r²SCAN": 2.4, "HSE06": 2.66, "rev-vdW-DF2": 2.44}, {"member": "AlAs (F-43m)", "note": "The charge in mid-gap is −1 in r²SCAN, −2 in HSE06.", "r²SCAN": 2.48, "HSE06": 2.87}, {"member": "InAl3As4 (P-43m)", "r²SCAN": 2.02, "HSE06": 2.23, "rev-vdW-DF2": 2.1}, {"member": "Ga3AlP4 (P-43m)", "note": "It has no larger supercell.", "r²SCAN": 3.03, "rev-vdW-DF2": 2.98}, {"member": "InAlP2 (P-4m2)", "r²SCAN": 2.42, "HSE06": 2.57, "rev-vdW-DF2": 2.39}, {"member": "AlP (F-43m)", "note": "It was also given starting structures that our other runs suggested, which other members may have lacked.", "r²SCAN": 3.41, "HSE06": 3.81}, {"member": "GaAl3P4 (P-43m)", "note": "The charge in mid-gap is −1 in r²SCAN, −2 in HSE06.", "r²SCAN": 3.38, "HSE06": 3.6}, {"member": "InAl3P4 (P-43m)", "r²SCAN": 2.98, "HSE06": 3.12, "rev-vdW-DF2": 2.96}, {"member": "YAl3N4 (Cm)", "r²SCAN": 4.54, "rev-vdW-DF2": 4.44}, {"member": "InAl7N8 (Cm)", "note": "In HSE06 and DD-RSH-CAM a state came from a start with a further trapped hole, which r²SCAN wasn't given.", "r²SCAN": 5.64, "HSE06": 5.66, "rev-vdW-DF2": 5.58}, {"member": "Al7BN8 (Cm)", "r²SCAN": 5.07, "rev-vdW-DF2": 5.08}, {"member": "LaAlO3 (R-3c)", "r²SCAN": 5.87, "HSE06": 5.78, "rev-vdW-DF2": 5.71}, {"member": "GaAl7N8 (Cm)", "note": "In HSE06 and DD-RSH-CAM a state came from a start with a further trapped hole, which r²SCAN wasn't given.", "r²SCAN": 5.74, "HSE06": 5.76, "rev-vdW-DF2": 5.65}, {"member": "ScAl7N8 (Cm)", "note": "In HSE06 and DD-RSH-CAM a state came from a start with a further trapped hole, which r²SCAN wasn't given.", "r²SCAN": 5.01, "rev-vdW-DF2": 4.91}, {"member": "AlN (P6_3mc)", "note": "In HSE06 and DD-RSH-CAM a state came from a start with a further trapped hole, which r²SCAN wasn't given.", "r²SCAN": 5.54, "HSE06": 5.56, "rev-vdW-DF2": 5.44}, {"member": "Y3Al5O12 (Ia-3d)", "r²SCAN": 6.0, "HSE06": 5.99, "rev-vdW-DF2": 5.88}, {"member": "MgAl2O4 (Fd-3m)", "note": "In HSE06 and DD-RSH-CAM a state came from a start with a further trapped hole, which r²SCAN wasn't given.", "r²SCAN": 5.72, "HSE06": 5.7, "rev-vdW-DF2": 5.71}, {"member": "Al2O3 (R-3c)", "note": "In HSE06 and DD-RSH-CAM a state came from a start with a further trapped hole, which r²SCAN wasn't given.", "r²SCAN": 4.64, "HSE06": 4.58, "rev-vdW-DF2": 4.72}], "agreement": {"margin": 0.1, "all methods": {"on_each_member's_sign": {"agree": 26, "disagree": 0}, "on_each_pair's_order": {"agree": 220, "disagree": 0, "too_close_to_tell": 23}}, "r²SCAN against HSE06": {"on_each_member's_sign": {"agree": 17, "disagree": 0}, "on_each_pair's_order": {"agree": 120, "disagree": 0, "too_close_to_tell": 16}, "mean_difference": -0.142, "mean_absolute_difference_as_percent_of_the_mean_size": 4.1, "mean_absolute_difference_in_changes_between_members_as_percent_of_their_mean_size": 11.2}, "rev-vdW-DF2 against HSE06": {"on_each_member's_sign": {"agree": 16, "disagree": 0}, "on_each_pair's_order": {"agree": 108, "disagree": 0, "too_close_to_tell": 12}, "mean_difference": -0.119, "mean_absolute_difference_as_percent_of_the_mean_size": 3.6, "mean_absolute_difference_in_changes_between_members_as_percent_of_their_mean_size": 5.6}, "r²SCAN+rVV10 against HSE06": {"on_each_member's_sign": {"agree": 5, "disagree": 0}, "on_each_pair's_order": {"agree": 7, "disagree": 0, "too_close_to_tell": 3}, "mean_difference": -0.194, "mean_absolute_difference_as_percent_of_the_mean_size": 9.5, "mean_absolute_difference_in_changes_between_members_as_percent_of_their_mean_size": 28.1}}}]}